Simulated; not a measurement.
{"formula": "SrCuIrO5", "space_group": "C2/c", "property": "electric field gradients and quadrupole couplings", "method": {"name": "r²SCAN+U (U = 3 eV on Cu)", "program": "dft", "known_error": "These runs use the DFT code's usual PAW data, as the ground state did."}, "notes": ["The gradients are for atoms at rest. Vzz is the tensor's principal value of largest size. A coupling is the size of eQVzz/h, for the isotope's tabulated quadrupole moment Q (Stone, IAEA, INDC(NDS)-0833, 2021). A site's number counts its element's sites in the structure's order.", "Spin–orbit coupling is left out, which can move the gradients at and beside Ir. In our tests it moved some heavy elements' by next to nothing, and Bi's in Bi₂Se₃ by over half.", "The gradients are those of the magnetic state, whose order, uneven filling of the orbitals or slight distortion can give a site a gradient or an asymmetry that the structure's symmetry forbids. Where it makes a site's atoms differ, the largest is given. An NQR line leaves out the hyperfine field of that order, which would split it.", "The gradient at Ir depends on how its open d shell is filled, which spin–orbit coupling, left out here, can change. In our tests on four salts of Fe with nearly degenerate d orbitals, the splittings were mostly 1.6 to 3 times too large.", "The remaining notes are on the crystal's structure and ground state.", "The magnetic orders were compared without spin–orbit coupling, which is strong on Ir, and can change which is lowest.", "r²SCAN+U can choose the wrong magnetic order, or give one to a crystal that really has none."], "caution": "Some of these results are doubtful; see the notes after them.", "values": {"sites": {"Sr": {"Vzz_1e21_V_per_m2": 9.41, "asymmetry": 0.16, "isotope": "87Sr", "quadrupole_coupling_size_MHz": 69.4, "highest_NQR_line_MHz": 11.5}, "Cu": {"Vzz_1e21_V_per_m2": -16.7, "asymmetry": 0.04, "isotope": "63Cu", "quadrupole_coupling_size_MHz": 88.6, "highest_NQR_line_MHz": 44.3}, "Ir": {"Vzz_1e21_V_per_m2": 12.3, "asymmetry": 0.37, "Vzz_axis": "at 80° to its shortest bond (to O)", "isotope": "191Ir", "quadrupole_coupling_size_MHz": 243, "highest_NQR_line_MHz": 124}, "O1": {"Vzz_1e21_V_per_m2": 11.4, "asymmetry": 0.46, "isotope": "17O", "quadrupole_coupling_size_MHz": 7.05, "highest_NQR_line_MHz": 2.04}, "O2": {"Vzz_1e21_V_per_m2": 7.61, "asymmetry": 0.8, "isotope": "17O", "quadrupole_coupling_size_MHz": 4.71, "highest_NQR_line_MHz": 1.29}, "O3": {"Vzz_1e21_V_per_m2": 8.33, "asymmetry": 0.39, "isotope": "17O", "quadrupole_coupling_size_MHz": 5.15, "highest_NQR_line_MHz": 1.5}}}, "structure": {"cell": {"a": 6.268, "b": 9.451, "c": 7.223, "beta": 108.06}, "sites": [["Sr", "4e", 0, 0.339, 0.25], ["Cu", "4e", 0, 0.6825, 0.25], ["Ir", "4a", 0, 0, 0], ["O", "4e", 0, 0.0732, 0.25], ["O", "8f", 0.0848, 0.188, 0.5892], ["O", "8f", 0.1894, 0.4486, 0.9444]], "relaxed_in": "r²SCAN+U (U = 3 eV on Cu)", "starting_structure": "a calculated one from the Alexandria database"}, "ground_state": {"method": "r²SCAN+U", "program": "dft", "energy_above_hull_meV_per_atom": 49, "magnetic_order": "antiferromagnetic"}, "notes_on_the_results": {"notes": ["By Löwdin's projections in the DFT code, Ir's d orbitals hold 6.55 electrons, and dxy + dx²−y² − (dxz + dyz)/2 − dz² is −0.01, with z along the axis of Vzz. These counts move charge from anions to cations, so they compare only between sites with like neighbours, and to about 0.03 electron. A positive imbalance makes Vzz more positive, but uneven p orbitals, which aren't counted, often outweigh it.", "The gradient at Ir is less sure than the known error says.", "At Sr, Cu, O1, O2 and O3, a coarser mesh of k-points may change the gradient by up to a quarter, or by 0.04 × 10²¹ V/m² where it is small.", "Where the asymmetry is near 1, Vzz's sign and axis say little.", "The remaining notes are on the crystal's structure and ground state.", "The electrons with a U may settle in several states, and this is the lowest that a search found in this cell.", "The crystal comes out as a metal with its U, which suits insulators: a U favours moments, and an order of charges or orbitals that would open a gap can be missed.", "Spin–orbit coupling takes the ground state's density of states at the Fermi level from 0.04 to 0.12 per eV per atom."]}, "run_times": {"this_property": ["r²SCAN+U single point with electric field gradients (32 atoms, 252 k-points, spin-polarised): 3.1 min on 16 vCPUs (Intel Xeon).", "r²SCAN+U single point with electric field gradients on a coarser k-mesh as a check (32 atoms, 144 k-points, spin-polarised): 82 s on 16 vCPUs (Intel Xeon).", "r²SCAN+U single point (32 atoms, 240 k-points, spin-polarised): 1.7 min on 16 vCPUs (AMD EPYC).", "Together these used 99 vCPU-minutes."]}}